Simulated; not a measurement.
{"formula": "Ba2UPuS6", "space_group": "P2_1/c", "property": "relaxed structure and formation energy", "method": {"name": "r²SCAN+rVV10", "program": "dft", "known_error": "On compounds of Pa to Cm in our tests, with or without rVV10, it missed over 50 measured formation enthalpies by 0.07 to 0.08 eV per atom and 147 volumes by 2.2% on average."}, "notes": ["A learned potential took the relaxation's first steps, and DFT finished it. No distortion of lower symmetry was looked for, except any that an order of spins or orbitals brings, so the crystal may be unstable against one.", "The values with spin–orbit coupling rest on a further run, with no atom moved and the spins started along c. All the others leave it out. With Pa to Cm we haven't tested the coupling's effect on the formation energy against measurement, and it can differ much between functionals and between programs.", "The hull is built from a list of measured and predicted phases of these elements, in the same method. Most of those were relaxed by a learned potential and then loosely by DFT, which in a few left the potential's cell as it was.", "In our tests the cohesive energies of Th to Cm missed by up to 1 eV per atom.", "The density takes Pu's mass number as 244.", "A label such as S1 counts that element's sites, in the structure's order.", "The formation energy is relative to bcc Ba, α-U, distorted δ-Pu (not its usual form, antiferromagnetic in r²SCAN+rVV10, unlike the real metal) and orthorhombic S₈.", "Our list of phases has no other structure of this formula, so none was compared.", "A partly filled 5f shell has several states in r²SCAN, and a calculation can end in one that is up to 0.1 eV per atom above the lowest, with another gap and another ranking of the magnetic orders.", "The moments on uranium and plutonium are the spins alone, without the orbital moment, which opposes the spin and is usually as large or larger. The real moments on uranium and plutonium, and their order, may be quite different, or they may vanish. With five 5f electrons plutonium's real moment is about 1 μB at most, and with six it is zero, so a larger spin here doesn't mean a larger real moment.", "Uranium and plutonium have no stable isotopes, so this crystal is radioactive.", "Its two gaps alone don't show whether spin–orbit coupling has inverted the bands.", "With spin–orbit coupling a gap in r²SCAN+rVV10 is usually too narrow, unless the bands are inverted, so it needn't be nearer the real one than the gap without.", "r²SCAN+rVV10 can choose the wrong magnetic order, or give one to a crystal that really has none."], "values": {"formation_energy_eV_per_atom": -2.146, "energy_above_hull_meV_per_atom": 0, "cohesive_energy_eV_per_atom": 5.41, "band_gap_eV": 0.36, "gap_is_direct": true, "least_direct_gap_eV": 0.36, "density_g_per_cm3": 5.68, "volume_Å3_per_atom": 27.76, "magnetic_order": "ferromagnetic", "kind_of_order_is_decided_in_this_method": true, "net_moment_μB_per_formula_unit": 6.0, "formation_energy_with_spin_orbit_eV_per_atom": -2.152, "band_gap_with_spin_orbit_eV": 0.12, "dimensions_of_bonding": 3, "is_polar": false, "nearest_neighbours_Å": {"U–S": 2.61, "Pu–S": 2.73, "Ba–S": 3.15}, "neighbours": {"Ba": "8 S at 3.15 to 3.60 Å [1 more S at 4.14 Å]", "U": "6 S (4 at 2.61 and 2 at 2.63 Å) [US₆ octahedron]", "Pu": "6 S (2 at 2.73, 2 at 2.74 and 2 at 2.75 Å) [PuS₆ octahedron]", "S1": "1 U at 2.63 Å, 1 Pu at 2.74 Å and 3 Ba (1 at 3.18, 1 at 3.40 and 1 at 3.60 Å)", "S2": "1 U at 2.61 Å, 1 Pu at 2.75 Å and 3 Ba (1 at 3.17, 1 at 3.42 and 1 at 3.59 Å)", "S3": "1 U at 2.61 Å, 1 Pu at 2.73 Å and 2 Ba at 3.15 and 3.20 Å"}, "lowest_mixture_of_other_formulas": [{"formula": "BaU2S5", "space_group": "P2_1/c", "share_of_atoms": 0.4, "formation_energy_eV_per_atom": -2.038, "structure_is_from": "the Materials Project"}, {"formula": "Ba4PuS6", "space_group": "R-3c", "share_of_atoms": 0.314, "formation_energy_eV_per_atom": -2.31, "structure_is_by_analogy": true}, {"formula": "BaPu2S5", "space_group": "P2_1/c", "share_of_atoms": 0.286, "formation_energy_eV_per_atom": -2.024, "structure_is_by_analogy": true}], "energy_above_that_mixture_meV_per_atom": -26}, "structure": {"cell": {"a": 7.17, "b": 7.483, "c": 12.58, "beta": 124.65}, "sites": [["Ba", "4e", 0.2318, 0.0629, 0.7499], ["U", "2a", 0, 0, 0], ["Pu", "2d", 0.5, 0, 0.5], ["S", "4e", 0.1463, 0.2089, 0.4523], ["S", "4e", 0.2502, 0.6958, 0.4555], ["S", "4e", 0.3317, 0.0223, 0.2437]], "relaxed_in": "r²SCAN+rVV10", "before_relaxation": {"source": "a calculated one from the Alexandria database", "space_group": "P2_1/c", "cell": {"a": 7.243, "b": 7.48, "c": 12.646, "beta": 124.88}, "sites": [["Ba", "4e", 0.2348, 0.0577, 0.7504], ["U", "2a", 0, 0, 0], ["Pu", "2d", 0.5, 0, 0.5], ["S", "4e", 0.1565, 0.2118, 0.4551], ["S", "4e", 0.2469, 0.7023, 0.4572], ["S", "4e", 0.328, 0.0198, 0.2454]]}}, "notes_on_the_results": {"notes": ["Through its 8 S, Ba shares faces with 1 U and 1 Pu, edges with 4 Ba, 2 U and 2 Pu, and corners with 6 Ba, 1 U and 1 Pu. Through its 6 S, U shares faces with 2 Ba, edges with 4 Ba, and corners with 2 Ba and 6 Pu. Through its 6 S, Pu shares faces with 2 Ba, edges with 4 Ba, and corners with 2 Ba and 6 U.", "The relaxed crystal is itself among the listed phases, one from Alexandria.", "The band gap is direct, at the zone-boundary point k = (0.5, 0, 0). Both edges of the gap belong to the majority spin. The conduction bands are as low at Γ, to within 0.01 eV. r²SCAN puts the filled 5f levels of uranium and plutonium too high and the empty ones too low, so the real gap may be much wider than r²SCAN's. Here k is in the reciprocal axes of the conventional cell."]}, "run_times": {"relaxation_and_ground_state": ["The learned potential PET-OMat, first guess at the structure, which DFT may not use (20 atoms): 8 s on 4 vCPUs (Intel Xeon).", "r²SCAN+rVV10 single point, 23 runs (spin-polarised): from 2.2 min (20 atoms, 36 k-points, light settings) to 76 min (40 atoms, 36 k-points) on 16 vCPUs (Intel Xeon), summing to 6.0 h.", "r²SCAN+rVV10 relaxation, with its SCF unconverged, 2 runs (spin-polarised): 3.2 min (20 atoms, 36 k-points) and 4.8 min (40 atoms, 16 k-points) on 16 vCPUs.", "r²SCAN+rVV10 relaxation (20 atoms, 36 k-points, spin-polarised, 6 steps): 29 min on 16 vCPUs (Intel Xeon).", "r²SCAN+rVV10 relaxation (40 atoms, 16 k-points, spin-polarised, 7 steps): 69 min on 32 vCPUs (Intel Xeon).", "r²SCAN+rVV10 single point with band energies, 3 runs (20 atoms, spin-polarised): from 7.5 min (24 k-points, bands at 18 k-points) to 14 min (72 k-points, bands at 98 k-points) on 16 vCPUs (Intel Xeon), summing to 31 min.", "r²SCAN+rVV10+SOC single point with band energies, 2 runs (20 atoms, 24 k-points): 26 min (bands at 18 k-points) and 68 min (with a search for the band edges over many further k-points) on 16 vCPUs (Intel Xeon).", "Together these used 175 vCPU-hours."]}}